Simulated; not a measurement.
{"formula": "LaYSc2S4", "space_group": "P2/m", "property": "Bader charges", "method": {"name": "r²SCAN, with Bader's analysis of the density", "program": "our DFT code", "known_error": "In our tests on over 100 crystals, our DFT code's and VASP's mean charges of an element differed by 0.01 e in the median, and by about 0.3 e at most, in perchlorates, where our DFT code's match a calculation with all the electrons."}, "notes": ["A Bader charge is not an oxidation state: in a salt it's usually smaller, and in an alloy it also counts how the atoms share the space.", "Our own script averages the atoms' charges, and gives any maximum of the density on a bond between two like atoms of a non-metal or metalloid to those atoms.", "Electrons between the atoms, as in an electride, count as an atom's unless the density has a maximum there."], "structure": {"cell": {"a": 6.67, "b": 3.832, "c": 6.757, "beta": 109.03}, "sites": [["La", "1a", 0, 0, 0], ["Y", "1e", 0.5, 0.5, 0], ["Sc", "1f", 0, 0.5, 0.5], ["Sc", "1g", 0.5, 0, 0.5], ["S", "2m", 0.2514, 0, 0.7273], ["S", "2n", 0.2689, 0.5, 0.2797]], "relaxed_in": "r²SCAN", "starting_structure": "a calculated one from the Alexandria database"}, "values": {"mean_charges_e": {"La": 1.47, "Y": 1.71, "Sc": 1.65, "S": -1.62}, "mean_basin_volumes_Å3": {"La": 21.4, "Y": 15.8, "Sc": 11.1, "S": 25.9}}, "ground_state": {"method": "r²SCAN", "program": "our DFT code", "energy_above_hull_meV_per_atom": 51, "magnetic_order": "none"}, "run_times": {"this_property": ["Our DFT code, r²SCAN single point with Bader charges (8 atoms, 560 k-points): 9 s on 16 vCPUs (AMD EPYC)."]}}